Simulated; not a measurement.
{"formula": "LuPd2Si2", "space_group": "I4/mmm", "property": "surface energy and work function", "of": {"face": "(1 0 3)", "termination": "Pd, with Si at 0.25 Å beneath it as cut"}, "method": {"name": "r²SCAN on a slab", "program": "dft", "known_error": "In our r²SCAN tests, work functions were 0.2 eV too low on average and up to 0.7 (37 faces of 16 crystals), and five elements' mean surface energies within 21% of measurement; compounds' are untested."}, "notes": ["The surface stress is rough: in our test on one face of a metal, it went from 0.8 to 1.9 N/m with the mesh and the thickness.", "The slab is bare and stoichiometric. A learned potential (PET-OMat) chose its cut and starting positions, from which r²SCAN relaxed it. A reconstruction may have been missed, and no other thickness was tried."], "structure": {"cell": {"a": 4.077, "c": 9.932}, "sites": [["Lu", "2a", 0, 0, 0], ["Pd", "4d", 0, 0.5, 0.25], ["Si", "4e", 0, 0, 0.385]], "relaxed_in": "r²SCAN", "starting_structure": "a calculated one from the Materials Project", "slab": {"atoms": 30, "thickness_A": 15.4, "surface_cell": {"a": 4.08, "b": 8.14, "gamma": 104.5}}}, "values": {"surface_energy_J_per_m2": 1.39, "work_function_eV": 4.25, "tensile_surface_stress_averaged_over_directions_N_per_m": 1.3, "outer_atoms_move_out_from_slab_middle_A": {"Pd": -0.27}}, "ground_state": {"method": "r²SCAN", "program": "dft", "energy_above_hull_meV_per_atom": 0, "magnetic_order": "none"}, "notes_on_the_results": {"notes": ["The cut breaks 18.7 Lu–Pd (3.21 Å), 12.5 Lu–Si (3.10 Å), 6.2 Pd–Pd (2.88 Å), 6.2 Pd–Si (2.44 Å) and 3.1 Si–Si (2.29 Å) bonds per nm², for the two new faces together."]}, "run_times": {"this_property": ["The learned potential PET-OMat, first guess at the structure, which DFT may not use (5 atoms): 9 s on 4 vCPUs (AMD EPYC).", "The learned potential PET-OMat, screening and relaxations of candidate slabs, 3 runs (at most 112 atoms): from 28 s (1 face) to 1.9 min (12 faces) on 16 vCPUs (AMD EPYC), summing to 2.9 min.", "r²SCAN relaxation in a fixed cell, 6 runs (cell with vacuum, 5 steps): from 18 s (15 atoms, 81 k-points) to 87 s (30 atoms, 45 k-points) on 16 vCPUs (Intel Xeon), summing to 6.5 min.", "r²SCAN single point, 8 runs: from 28 s (10 atoms, 1,400 k-points) to 2.0 min (30 atoms, 98 k-points, cell with vacuum) on 16 vCPUs (Intel Xeon), summing to 9.2 min.", "r²SCAN single point, 4 runs: from 22 s (5 atoms, 14×14×14 k-mesh) to 89 s (5 atoms, 2,548 k-points) on 4 vCPUs (Intel Xeon), summing to 4.4 min.", "Together these used 5.2 vCPU-hours.", "These runs were for 6 cuts of its faces together."]}}